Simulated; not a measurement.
{"material": "amorphous Ti₀.₆Be₀.₄O₁.₁₆N₀.₂₉ on 4H-SiC", "family": "amorphous insulators on GaN and silicon carbide", "design": {"channel": "4H-SiC", "host": "Ti", "guest": "Be", "share": 0.4, "nitrogen": 0.2}, "what": "one cell of amorphous Ti₀.₆Be₀.₄O₁.₁₆N₀.₂₉", "formula": "Be19Ti29N14O56", "method": "Quenched from the melt with the learned potential PET-MAD, which also gave the vibrations, and relaxed with its cell in r²SCAN (our DFT code). The gap with vibrations is from one snapshot, so its difference from the gap at rest is noisy. A gap is at Γ. It passes over one filled level for every 20 anions, and up to as many empty ones that are spread over fewer than ten atoms. The optical permittivity is from r²SCAN in VASP.", "check_against_measurements": {"summary": "Barriers for holes were compared with 18 photoemission values from three groups, mostly of simple oxides on GaN. A change of insulator within one group's values was 0.63 eV off, against 1.03 eV for predicting no change, but among the metal oxides alone it was hardly better than predicting no change. Barriers for electrons failed the same check (1.6 eV off, no better than no change), and oxynitrides, the interface's own dipole and the other properties are unchecked.", "properties": {"barrier for holes": {"bar": "missed, with an error in a change of 0.63 eV, where 0.5 was allowed and predicting no change gives 1.03", "least_change_taken_as_resolved": "0.65 eV"}}, "failed": {"barrier for electrons": "an error in a change of 1.63 eV, against a bar of 0.50 and 1.60 for predicting no change"}}, "known_limit": "Against 12 measured cases on GaN and SiC, ten of this method's conduction edges were within about 0.8 eV, as often high as low. MgO's was about 3 eV too low, and that of an oxide of Al and Ti 1.5 eV too high. So a change in the barrier for electrons between insulators was no better than predicting none.", "caveats": ["By our own rule, a cell is partly crystallised if its cations' strongest Bragg peak is over half a perfect crystal's. Glassy ones have 0.15 to 0.4 of it, and some lie between.", "The hybrid's gaps of these glasses can miss those of real films by about 2 eV either way. Silica's is 9.9 eV against a measured 8.9 (Afanas'ev and Stesmans, 2000), and MgO's barriers on GaN are 2.3 eV for holes and 0.1 for electrons, against a measured 1.2 and 2.8 (Supardan and colleagues, 2019)."], "quench_ps": 14.1, "partly_crystallised": false, "density_g_cm3": 3.419, "optical_permittivity_zz": 5.272, "gap_ev": {"r2scan": 2.654, "hse06": 3.662, "dielectric_dependent_pbe0": 3.907, "dielectric_dependent_pbe0_with_vibrations": 3.729}, "cations": {"Be": {"anions_around": 3.526, "median_bond_angstrom": 1.623}, "Ti": {"anions_around": 5.621, "median_bond_angstrom": 1.966}}, "largest_force_left_ev_angstrom": 0.029, "structure_from_learned_potential": {"lattice_angstrom": [[10.895, 0.0, 0.0], [0.0, 10.895, 0.0], [0.0, 0.0, 10.895]], "sites_fractional": [["Be", 0.9217, 0.1481, 0.7501], ["O", 0.9519, 0.8725, 0.4881], ["Be", 0.8164, 0.2255, 0.5515], ["O", 0.851, 0.0468, 0.327], ["O", 0.1758, 0.3765, 0.9208], ["O", 0.0744, 0.6686, 0.5464], ["O", 0.0636, 0.4202, 0.7065], ["Ti", 0.9404, 0.4096, 0.1503], ["O", 0.9735, 0.8328, 0.0224], ["Be", 0.1982, 0.6122, 0.4779], ["N", 0.3137, 0.7212, 0.4596], ["Ti", 0.3089, 0.3391, 0.4435], ["N", 0.7556, 0.8195, 0.8771], ["N", 0.6522, 0.2162, 0.9367], ["Ti", 0.902, 0.208, 0.964], ["O", 0.2492, 0.5017, 0.5606], ["O", 0.5211, 0.8558, 0.5861], ["O", 0.6223, 0.5847, 0.2576], ["O", 0.2781, 0.7252, 0.6955], ["O", 0.2555, 0.2878, 0.7113], ["O", 0.8604, 0.4985, 0.2868], ["O", 0.4475, 0.3631, 0.5473], ["O", 0.142, 0.3129, 0.4867], ["O", 0.9231, 0.758, 0.2651], ["O", 0.0615, 0.1813, 0.8013], ["Be", 0.841, 0.8074, 0.5629], ["Ti", 0.7749, 0.6545, 0.3064], ["O", 0.2757, 0.7063, 0.1808], ["Be", 0.1712, 0.3856, 0.6169], ["Ti", 0.0359, 0.7567, 0.3852], ["Ti", 0.1779, 0.057, 0.7535], ["Ti", 0.9663, 0.1334, 0.2088], ["Ti", 0.4567, 0.0606, 0.3193], ["O", 0.4819, 0.8158, 0.8267], ["O", 0.8012, 0.6741, 0.4827], ["O", 0.4152, 0.3466, 0.8937], ["Ti", 0.3596, 0.8469, 0.5785], ["Ti", 0.3814, 0.7791, 0.058], ["O", 0.5477, 0.7124, 0.0642], ["O", 0.6957, 0.3329, 0.3046], ["O", 0.0735, 0.5067, 0.1199], ["Be", 0.6264, 0.4455, 0.2311], ["Be", 0.829, 0.3746, 0.3604], ["O", 0.9019, 0.1239, 0.6042], ["Ti", 0.6376, 0.8367, 0.7389], ["O", 0.3634, 0.9547, 0.4382], ["N", 0.6108, 0.009, 0.8128], ["N", 0.2294, 0.8751, 0.0048], ["Ti", 0.2893, 0.0357, 0.0466], ["O", 0.3134, 0.6607, 0.9431], ["Be", 0.3497, 0.226, 0.8184], ["N", 0.2974, 0.4306, 0.3065], ["O", 0.0972, 0.9188, 0.8051], ["Be", 0.1628, 0.2879, 0.0348], ["Be", 0.133, 0.3143, 0.7931], ["Ti", 0.7165, 0.9833, 0.2485], ["Ti", 0.6781, 0.2362, 0.1029], ["Ti", 0.4731, 0.3742, 0.7188], ["Be", 0.8734, 0.7926, 0.1214], ["N", 0.8571, 0.2926, 0.8003], ["O", 0.5869, 0.0934, 0.1916], ["Ti", 0.3162, 0.8197, 0.3279], ["Ti", 0.9998, 0.0347, 0.4932], ["Be", 0.5927, 0.1549, 0.813], ["O", 0.635, 0.669, 0.685], ["O", 0.8064, 0.6621, 0.1054], ["O", 0.9035, 0.765, 0.6915], ["O", 0.3818, 0.5188, 0.7565], ["N", 0.4302, 0.2296, 0.3521], ["O", 0.6856, 0.8017, 0.2903], ["O", 0.0781, 0.0988, 0.3518], ["N", 0.0614, 0.6839, 0.8414], ["O", 0.4416, 0.9575, 0.0216], ["N", 0.8786, 0.038, 0.8657], ["O", 0.4779, 0.1985, 0.7438], ["O", 0.2763, 0.2294, 0.1044], ["O", 0.1302, 0.0389, 0.587], ["Ti", 0.4426, 0.9764, 0.8416], ["Ti", 0.002, 0.6273, 0.6923], ["N", 0.8073, 0.3602, 0.0461], ["Ti", 0.9373, 0.8451, 0.8503], ["Ti", 0.5895, 0.3115, 0.449], ["Ti", 0.6955, 0.6844, 0.9854], ["O", 0.1424, 0.8694, 0.3243], ["O", 0.6765, 0.2146, 0.5387], ["Ti", 0.2052, 0.7668, 0.8474], ["Ti", 0.7386, 0.9958, 0.949], ["O", 0.7329, 0.8947, 0.597], ["O", 0.3261, 0.9661, 0.7048], ["O", 0.4583, 0.8213, 0.2327], ["O", 0.0894, 0.0196, 0.1378], ["O", 0.6913, 0.5398, 0.916], ["O", 0.759, 0.8966, 0.1033], ["O", 0.3302, 0.4754, 0.0885], ["O", 0.8604, 0.5203, 0.6915], ["O", 0.5454, 0.3632, 0.1446], ["Be", 0.0128, 0.312, 0.4296], ["Be", 0.6237, 0.9209, 0.5115], ["O", 0.6021, 0.9983, 0.3952], ["N", 0.0242, 0.2536, 0.0757], ["Ti", 0.725, 0.3738, 0.8785], ["N", 0.8186, 0.12, 0.1029], ["Be", 0.3124, 0.5897, 0.6584], ["O", 0.9568, 0.2969, 0.2916], ["Be", 0.5726, 0.7304, 0.2171], ["Be", 0.162, 0.0089, 0.2703], ["Ti", 0.2092, 0.5523, 0.2064], ["Be", 0.0909, 0.8998, 0.0585], ["N", 0.2942, 0.1035, 0.8877], ["O", 0.8854, 0.3362, 0.4937], ["O", 0.6308, 0.4103, 0.726], ["O", 0.3077, 0.0192, 0.2302], ["Be", 0.9249, 0.3955, 0.717], ["Ti", 0.3142, 0.476, 0.9185], ["O", 0.126, 0.6065, 0.3457], ["Ti", 0.3814, 0.334, 0.1851], ["Ti", 0.7199, 0.5633, 0.6007], ["O", 0.6479, 0.4684, 0.4867]]}, "structure_after_r2scan": {"lattice_angstrom": [[11.003, -0.023, 0.039], [-0.023, 10.651, -0.031], [0.039, -0.031, 10.99]], "sites_fractional": [["Be", 0.9222, 0.148, 0.7494], ["O", 0.9512, 0.8756, 0.4859], ["Be", 0.8194, 0.2223, 0.5505], ["O", 0.8461, 0.0457, 0.3146], ["O", 0.1775, 0.378, 0.9198], ["O", 0.0759, 0.6711, 0.5433], ["O", 0.0651, 0.4179, 0.7055], ["Ti", 0.9401, 0.4145, 0.1479], ["O", 0.9703, 0.8337, 0.0211], ["Be", 0.1985, 0.6125, 0.4774], ["N", 0.3198, 0.7174, 0.464], ["Ti", 0.3099, 0.338, 0.4426], ["N", 0.756, 0.8187, 0.8751], ["N", 0.6493, 0.2223, 0.9355], ["Ti", 0.9049, 0.2086, 0.9603], ["O", 0.2486, 0.4975, 0.559], ["O", 0.5179, 0.8684, 0.5925], ["O", 0.6212, 0.5845, 0.2623], ["O", 0.2756, 0.7241, 0.6944], ["O", 0.2499, 0.2734, 0.713], ["O", 0.8596, 0.4982, 0.2883], ["O", 0.4486, 0.3577, 0.5477], ["O", 0.1413, 0.3083, 0.4833], ["O", 0.9216, 0.7601, 0.2636], ["O", 0.0564, 0.1822, 0.8097], ["Be", 0.8416, 0.8119, 0.5627], ["Ti", 0.7746, 0.6546, 0.3083], ["O", 0.2795, 0.7072, 0.1833], ["Be", 0.1675, 0.3807, 0.6128], ["Ti", 0.0333, 0.7546, 0.3841], ["Ti", 0.1824, 0.066, 0.7571], ["Ti", 0.9625, 0.1303, 0.2065], ["Ti", 0.4574, 0.0556, 0.3148], ["O", 0.4842, 0.8135, 0.83], ["O", 0.8036, 0.6751, 0.4828], ["O", 0.4159, 0.3472, 0.8914], ["Ti", 0.358, 0.852, 0.5798], ["Ti", 0.3799, 0.7792, 0.0582], ["O", 0.5443, 0.7112, 0.0707], ["O", 0.6958, 0.329, 0.3049], ["O", 0.0751, 0.5095, 0.1201], ["Be", 0.6262, 0.4431, 0.2351], ["Be", 0.8298, 0.3693, 0.3565], ["O", 0.9092, 0.1243, 0.6051], ["Ti", 0.6377, 0.8364, 0.7385], ["O", 0.3606, 0.9559, 0.4402], ["N", 0.612, 0.0095, 0.8178], ["N", 0.2259, 0.8736, 0.0076], ["Ti", 0.2862, 0.0374, 0.0505], ["O", 0.3141, 0.6635, 0.9409], ["Be", 0.3503, 0.2267, 0.8202], ["N", 0.3003, 0.4314, 0.3064], ["O", 0.0977, 0.9254, 0.8115], ["Be", 0.1623, 0.2901, 0.0343], ["Be", 0.1317, 0.3144, 0.7949], ["Ti", 0.7118, 0.98, 0.244], ["Ti", 0.6795, 0.238, 0.0986], ["Ti", 0.4751, 0.3735, 0.7173], ["Be", 0.8744, 0.7887, 0.1204], ["N", 0.8563, 0.2933, 0.7987], ["O", 0.586, 0.0917, 0.1886], ["Ti", 0.3172, 0.8166, 0.3322], ["Ti", 0.0126, 0.0355, 0.4992], ["Be", 0.5928, 0.1575, 0.8127], ["O", 0.6348, 0.6685, 0.68], ["O", 0.8076, 0.6551, 0.1068], ["O", 0.9074, 0.7728, 0.6901], ["O", 0.3787, 0.5167, 0.7528], ["N", 0.4306, 0.2294, 0.3488], ["O", 0.6845, 0.8026, 0.2902], ["O", 0.0734, 0.0997, 0.3521], ["N", 0.0641, 0.6821, 0.8385], ["O", 0.4376, 0.957, 0.0233], ["N", 0.878, 0.0355, 0.8608], ["O", 0.4763, 0.1942, 0.7459], ["O", 0.2723, 0.2312, 0.1059], ["O", 0.1416, 0.0324, 0.5897], ["Ti", 0.4436, 0.976, 0.8463], ["Ti", 0.0039, 0.6316, 0.6895], ["N", 0.8066, 0.3638, 0.0444], ["Ti", 0.9358, 0.851, 0.8489], ["Ti", 0.5919, 0.3059, 0.4503], ["Ti", 0.6948, 0.6909, 0.9936], ["O", 0.144, 0.868, 0.3295], ["O", 0.6802, 0.2103, 0.5411], ["Ti", 0.2045, 0.7716, 0.8446], ["Ti", 0.7384, 0.9946, 0.9472], ["O", 0.7307, 0.8962, 0.596], ["O", 0.3242, 0.9615, 0.7166], ["O", 0.4601, 0.8287, 0.2403], ["O", 0.0886, 0.0179, 0.141], ["O", 0.6933, 0.5488, 0.9124], ["O", 0.7518, 0.8884, 0.0977], ["O", 0.3294, 0.4754, 0.0883], ["O", 0.863, 0.5215, 0.6893], ["O", 0.5462, 0.3638, 0.1458], ["Be", 0.0136, 0.3085, 0.4237], ["Be", 0.6216, 0.9276, 0.5146], ["O", 0.5995, 0.0001, 0.3953], ["N", 0.0227, 0.2559, 0.0724], ["Ti", 0.7273, 0.3788, 0.8778], ["N", 0.8183, 0.1175, 0.0936], ["Be", 0.3119, 0.5887, 0.6546], ["O", 0.9558, 0.2967, 0.2861], ["Be", 0.5698, 0.7302, 0.2217], ["Be", 0.1599, 0.0085, 0.271], ["Ti", 0.2112, 0.5509, 0.2057], ["Be", 0.0878, 0.8979, 0.0583], ["N", 0.2936, 0.1053, 0.8929], ["O", 0.8865, 0.3318, 0.4868], ["O", 0.6309, 0.4108, 0.7268], ["O", 0.3041, 0.0202, 0.2323], ["Be", 0.9276, 0.397, 0.7188], ["Ti", 0.3154, 0.4789, 0.9183], ["O", 0.1284, 0.6057, 0.3456], ["Ti", 0.3837, 0.333, 0.1859], ["Ti", 0.7225, 0.5608, 0.5996], ["O", 0.6473, 0.4665, 0.4868]]}, "run_times": ["r²SCAN and HSE06 on the channel's crystal in our DFT code (8 atoms): 8 s on 16 vCPUs (Intel Xeon).", "melt, quench and vibrations of the glass with PET-MAD, 6 runs (118 atoms): 3,501 to 4,304 s each on 4 vCPUs (AMD EPYC).", "r²SCAN relaxation of the glass in our DFT code, 6 runs (118 atoms): 172 to 465 s each on 16 vCPUs (AMD EPYC, Intel Xeon).", "levels of the glass in our DFT code, once with HSE06 and twice with dielectric-dependent PBE0, 6 runs (118 atoms): 264 to 665 s each on 16 vCPUs (AMD EPYC, Intel Xeon).", "melt and quench of the insulator on the channel with PET-MAD, 10 runs (289 atoms): 731 to 1,767 s each on 16 vCPUs (AMD EPYC, Intel Xeon).", "r²SCAN relaxation of the stack in our DFT code, 10 runs (385 atoms): 224 to 395 s each on 16 vCPUs (Intel Xeon)."]}